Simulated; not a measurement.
{"formula": "Sr10Mg5W2Mo3O30", "space_group": "C2/m", "property": "effective masses", "method": {"name": "r²SCAN without spin–orbit coupling or phonons, as the bare bands' conductivity masses, averaged over each edge's carriers at 300 K", "program": "The DFT code and BoltzTraP2 26.3.1", "known_error": "In our tests against HSE06 with spin–orbit coupling, r²SCAN's mean masses were 8% off for the electrons of 12 semiconductors and 13% off for the holes of nine, which were mostly too light."}, "notes": ["A carrier's mass is the harmonic mean over directions.", "The distance to the next band is the least at one k-point, among the states within 0.1 eV of the edge.", "Values are capped at 50 mₑ. A heavier mass is only rough, and the interpolation's noise can make it far too light.", "The calculated cell is nearly 5 copies of a smaller one. That folds the bands, so the next band can be the same one, brought from another wavevector.", "The remaining notes are on the crystal's structure and ground state.", "The gap in r²SCAN is typically 20 to 30% too narrow, by our tests."], "values": {"electron_mass_mₑ": 1.4, "electron_masses_by_direction_mₑ": {"along b": 0.92, "along a": 1.0, "normal to the ab plane": "over 50"}, "electron_density_of_states_mass_mₑ": 1.7, "effective_density_of_conduction_states_at_300_K_per_cm3": 5.6e+19, "distance_to_the_next_conduction_band_eV": 0.05, "hole_mass_mₑ": 2.3, "hole_masses_by_direction_mₑ": {"along b": 1.4, "along a": 3.3, "normal to the ab plane": 4.2}, "hole_density_of_states_mass_mₑ": 7.5, "effective_density_of_valence_states_at_300_K_per_cm3": 5.2e+20, "distance_to_the_next_valence_band_eV": 0.0}, "structure": {"cell": {"a": 7.868, "b": 7.964, "c": 20.058, "beta": 101.31}, "sites": [["Sr", "4g", 0, 0.2498, 0], ["Sr", "8j", 0.1004, 0.25, 0.2008], ["Sr", "8j", 0.2001, 0.2501, 0.4002], ["Mg", "2c", 0, 0, 0.5], ["Mg", "4i", 0.2001, 0, 0.8999], ["Mg", "4i", 0.4, 0, 0.3002], ["W", "4i", 0.3001, 0, 0.1002], ["Mo", "2d", 0, 0.5, 0.5], ["Mo", "4i", 0.0998, 0, 0.6998], ["O", "4h", 0, 0.259, 0.5], ["O", "4i", 0.052, 0, 0.0859], ["O", "4i", 0.087, 0, 0.6035], ["O", "4i", 0.1128, 0, 0.796], ["O", "4i", 0.1479, 0, 0.3143], ["O", "4i", 0.2523, 0, 0.486], ["O", "4i", 0.2875, 0, 0.0037], ["O", "4i", 0.3127, 0, 0.1967], ["O", "4i", 0.3476, 0, 0.7137], ["O", "4i", 0.4518, 0, 0.8855], ["O", "4i", 0.4871, 0, 0.4038], ["O", "8j", 0.0999, 0.241, 0.6997], ["O", "8j", 0.1999, 0.2589, 0.8998]], "relaxed_in": "r²SCAN", "starting_structure": "a calculated one from the Materials Project"}, "ground_state": {"method": "r²SCAN", "program": "dft", "energy_above_hull_meV_per_atom": 0, "magnetic_order": "none"}, "notes_on_the_results": {"notes": ["Electrons: 0.92 mₑ along b, 1.01 along a and 390 normal to the ab plane, with a harmonic mean of 1.45. Their density-of-states mass, with all bands and valleys, is 1.72 mₑ. At the edge's own wavevector, the next band lies 0.06 eV higher. Among the states within 0.1 eV of the edge, that vertical distance falls to about 0.05 eV.", "Two bands meet at the valence top, to within 5 meV.", "The remaining notes are on the crystal's structure and ground state.", "The crystal's relaxation began in space group P-1 with 50 atoms in the primitive cell, and ended within 0.03 Å of the higher symmetry of space group C2/m."]}, "run_times": {"this_property": ["r²SCAN single point with band energies, 7 runs (50 atoms, 16 k-points): from 14 s (bands at 2 k-points) to 3.2 min (bands at 320 k-points) on 16 vCPUs (AMD EPYC), summing to 11 min.", "BoltzTraP2, band interpolation and Boltzmann transport (50 atoms, 20 bands, 677 irreducible k-points): 38 s on 4 vCPUs (AMD EPYC).", "Together these used 2.9 vCPU-hours."]}}